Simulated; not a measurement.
{"series": "Guests put into the same voids of amorphous WN, in which only the guest changes", "guest": "Ru", "host": "amorphous WN", "what": "One extra Ru atom, put in turn into each cell's roomiest void and the roomiest that lies 4.5 Å or more from that, and the lowest way that was found out of the place in which it comes to rest. That can be the site of a host atom, which it has pushed away. These are single hops, often uphill or with neighbours moving too, and not a path across the film.", "method": "Plane-wave PAW DFT in our DFT code, in neutral cells at the host's own lattice, with a Gaussian smearing of 0.1 eV and no vibrational terms. r²SCAN relaxed the atoms to about 0.025 eV/Å, and ran climbing-image elastic bands to 0.06, at the one k-point (¼, ¼, ¼) and without the program's default test that a top has only one unstable direction. Its energies are single points with a search for lower electronic states, on a shifted 2×2×2 mesh, with a smooth cutoff centred on 510 eV, and are extrapolated to no smearing. PBEsol and RPBE have the same structures, scaled to the host's volume in that functional, with no relaxation or search of their own, so a very low barrier can come out negative. They start from r²SCAN's state, or for a foreign guest from V to Ni afresh, with a moment on it.", "search": "The learned potential PET-MAD-S 1.6 let the guest fall, up to six times, to any lower state that it found within 2 Å or behind a barrier under 0.3 eV. It then pulled it in up to 16 directions until it rested in a well 2 Å or more away, and relaxed up to six of those paths. r²SCAN ran up to four of the lowest. From r²SCAN's start, another learned potential then made bands to up to 32 points around the guest, and r²SCAN ran up to three of the lowest. Where r²SCAN met a lower start, both searches proposed again from there, for up to six rounds in all. r²SCAN's lowest band from the last start that moves the guest 1.8 Å or more is given, with any that ends in a well preferred. In 1 of the voids a like guest's result pointed to a much lower path or site, so its path, or its whole structure with this guest in its place, was tried too, with more rounds from any lower start. ", "definitions": "The solution energy is the cell's with the guest, less the host's and that of an atom of the guest's element. Where the host relaxed to a lower state once the guest was taken out, that state is the reference (host_settled_by_eV). The barrier is the path's top over its start, and the top over the element is the sum of those two. Any settling of the glass along the path counts in its top and end. Where the guest's resting place includes the chief moves of a still lower state, which the same cell reached once a guest was taken out in another run, that one is the reference (host_settled_in_another_run_by_eV). An element's reference is its crystal, relaxed in each functional: hexagonal close-packed Ru. A rate is (kT/h) exp(−barrier/kT), with that prefactor assumed, for a guest that is already at the start. It ignores the hop back, and so is no rate of diffusion. Neighbours lie within 0.45 Å of the sum of the two covalent radii. Charges and volumes are Bader's, and are null where the program warned of unstable basins at or beside the guest, and for Be, whose charges proved erratic. Moments are Hirshfeld's, and in a host that is otherwise no magnet a small one on the cell alone may be an artefact. atoms_near lists those within 3.6 Å of the guest, by their x, y and z from it in Å. band is at the one k-point, and gives each image's distance of the guest from its start in Å, and its energy in eV. Of the other bands, an unfinished one was usually stopped as too high, so its top is no saddle, and one to no well ends under 0.05 eV below its top. band's_warnings are the program's own codes. estimated_change_at_a_relaxed_volume_eV comes from the pressures and the bulk modulus, and isn't included in any value.", "lab_check": "This missed its check. It rests on three loose measurements of Cu's activation energy, with a mark of 25% on average. The last probably includes the energy of solution, and our mean top over the element is 58% under it. We found no value that we could use for amorphous Ta–N, Ta–Si–N, Ti–Si–N, W–N or a carbide. In 32 scored cases in metallic glasses the same barrier was on average 53% off, and too low in all. So these single hops' barriers and rates shouldn't be taken for those of long-range diffusion. No solution energy was checked.", "known_errors": "Sites differ, so in nitrides and carbides a case's mean solution energy has a standard error of about 0.24 eV (34% of its typical size), and its mean barrier one of 0.23 eV (18%). In other hosts those are 0.16 eV (26%) and 0.18 eV (16%). A missed path leaves a barrier too high, and a missed site leaves a solution energy too high and usually its barrier too low. A settling of the glass that no run exposed counts as binding, and leaves a solution energy too low. The later rounds of the search lowered the first round's top by over 0.1 eV in 161 of 791 voids. In 5% of hops the motion across the top is chiefly the host's, so the barrier of the guest's own step may differ. In 15 cases, a search twice as hard from another seed moved 90 solution energies by a mean of 0.24 eV (31% of their mean size): 22 down and 14 up by over 0.1 eV, and at worst by 2.0. It moved 88 barriers by a mean of 0.29 eV (22% of their mean size): 22 down and 24 up by over 0.1 eV, and at worst by 2.5. It moved those 15 cases' mean barriers by a mean of 0.16 eV (12% of their mean size). Going from the one k-point to the mesh moved 1309 barriers of voids and vacancies by a mean of 0.05 eV (5% of their mean size), and a 3×3×3 mesh then moved 16 voids' barriers by a mean of 0.02 eV (1% of their mean size). VASP's r²SCAN, on the same structures, differed from 23 barriers by a mean of 0.005 eV (0.5% of their mean size). The test of a top's order left 13 voids' barriers unchanged, 12 of them in metallic glasses. Three more, in trial cells of nitrides, gave no comparison, as the repeat found a lower start. No larger cell was tried.", "the_host": {"cells": "3 periodic cells with no surface, chosen from four or five for a low energy and no strong Bragg peak, though so small a cell can be partly ordered or demixed. Learned potentials quenched them from the melt (NEP89, under 1 GPa, at about 200 and 500 K/ps; PET-MAD-S 1.6 at about 300 K/ps), with springs to keep hot anions from pairing. The learned PET-MAD-S 1.6 annealed each briefly and kept whichever of 360 or more local disturbances, swaps of unlike atoms among them, lowered it, and r²SCAN relaxed it to about zero stress. Such a glass can still settle further, and a deposited film can be more porous, less pure or crystalline.", "atoms_in_a_cell": {"N": 56, "W": 56}, "in_r²SCAN_without_spin": {"density_g_cm3": 14.01, "one_cell's_rough_bulk_modulus_GPa": 280, "states_at_the_Fermi_level_per_eV_and_atom": 0.3, "mean_Bader_charges_e": {"N": -1.47, "W": 1.47}}}, "over_the_voids": {"solution_energy_eV": {"count": 6, "r²SCAN's_range": [-0.03, 1.44], "r²SCAN's_standard_error": 0.21, "methods'_agreement_beyond_0.05_eV": {"on_each_member's_sign": {"agree": 5, "disagree": 1}, "on_each_pair's_order": {"agree": 15, "disagree": 0}}}, "barrier_eV": {"count": 6, "r²SCAN's_range": [0.85, 2.49], "r²SCAN's_standard_error": 0.28, "methods'_agreement_beyond_0.05_eV": {"on_each_member's_sign": {"agree": 6, "disagree": 0}, "on_each_pair's_order": {"agree": 12, "disagree": 2, "too_close_to_tell": 1}}}, "top_over_the_element_eV": {"count": 6, "r²SCAN's_range": [1.24, 3.04], "r²SCAN's_standard_error": 0.25, "methods'_agreement_beyond_0.05_eV": {"on_each_member's_sign": {"agree": 6, "disagree": 0}, "on_each_pair's_order": {"agree": 13, "disagree": 1, "too_close_to_tell": 1}}}}, "voids": [{"cell": 1, "solution_energy_eV": {"r²SCAN": 0.99, "PBEsol": 0.69, "RPBE": 1.2}, "barrier_eV": {"r²SCAN": 0.96, "PBEsol": 0.84, "RPBE": 0.76}, "top_over_the_element_eV": {"r²SCAN": 1.95, "PBEsol": 1.53, "RPBE": 1.95}, "end_over_start_eV": {"r²SCAN": 0.59, "PBEsol": 0.82, "RPBE": 0.59}, "log10_of_the_hop's_rate_per_s": {"100 °C": {"r²SCAN": -0.1, "PBEsol": 1.6, "RPBE": 2.7, "spread": 2.8}, "400 °C": {"r²SCAN": 6.0, "PBEsol": 6.9, "RPBE": 7.5, "spread": 1.5}}, "in_r²SCAN": {"start's_distance_from_the_void_Å": 0.7, "at_the_start": {"neighbours": {"N": {"count": 4, "shortest_Å": 2.01, "mean_Å": 2.06}, "W": {"count": 9, "shortest_Å": 2.67, "mean_Å": 2.96}}, "charge_e": 0.56, "volume_Å³": 13.3, "moment_μB": 0.0}, "host_atoms_displaced_over_1_Å_at_the_start": {}, "rise_in_the_cell's_pressure_on_insertion_GPa": 1.21, "estimated_change_at_a_relaxed_volume_eV": {"solution_energy": -0.02, "barrier": -0.01}, "at_the_top": {"neighbours": {"N": {"count": 3, "shortest_Å": 1.98, "mean_Å": 2.24}, "W": {"count": 7, "shortest_Å": 2.64, "mean_Å": 2.83}}, "charge_e": 0.14, "volume_Å³": 15.4, "moment_μB": 0.0}, "moving_most_across_the_top": "N, 2.0 Å from the guest", "at_the_end": {"neighbours": {"N": {"count": 1, "shortest_Å": 2.15, "mean_Å": 2.15}, "W": {"count": 7, "shortest_Å": 2.43, "mean_Å": 2.84}}, "charge_e": -0.13, "volume_Å³": 17.2, "moment_μB": 0.0}, "jump_Å": 2.31, "neighbours_left_behind": 9, "other_atoms_that_moved_over_1_Å": ["N 1.6"], "band": [[0.0, 0.0], [0.6, 0.68], [0.8, 0.44], [1.3, 0.37], [1.4, 0.64], [1.7], [1.9, 0.64], [2.2, 0.69], [2.3, 0.46]], "other_bands'_tops_eV": ["0.83", "2.19 (unfinished)", "2.19 (unfinished)"], "moved_with_spin": false, "rise_in_the_cell's_pressure_from_start_to_top_GPa": 0.2}}, {"cell": 1, "solution_energy_eV": {"r²SCAN": 0.91, "PBEsol": 0.5, "RPBE": 0.9}, "barrier_eV": {"r²SCAN": 2.13, "PBEsol": 2.38, "RPBE": 2.01}, "top_over_the_element_eV": {"r²SCAN": 3.04, "PBEsol": 2.88, "RPBE": 2.91}, "end_over_start_eV": {"r²SCAN": 0.23, "PBEsol": 0.61, "RPBE": 0.25}, "log10_of_the_hop's_rate_per_s": {"100 °C": {"r²SCAN": -15.9, "PBEsol": -19.3, "RPBE": -14.2, "spread": 5.1}, "400 °C": {"r²SCAN": -2.8, "PBEsol": -4.7, "RPBE": -1.9, "spread": 2.8}}, "host_settled_in_another_run_by_eV": {"r²SCAN": 0.16}, "in_r²SCAN": {"start's_distance_from_the_void_Å": 0.4, "at_the_start": {"neighbours": {"N": {"count": 3, "shortest_Å": 2.08, "mean_Å": 2.14}, "W": {"count": 9, "shortest_Å": 2.64, "mean_Å": 2.87}}, "charge_e": 0.18, "volume_Å³": 14.3, "moment_μB": 0.0}, "host_atoms_displaced_over_1_Å_at_the_start": {"N": 1}, "rise_in_the_cell's_pressure_on_insertion_GPa": 1.02, "estimated_change_at_a_relaxed_volume_eV": {"solution_energy": -0.03, "barrier": -0.13}, "at_the_top": {"neighbours": {"N": {"count": 4, "shortest_Å": 1.98, "mean_Å": 2.21}, "W": {"count": 5, "shortest_Å": 2.43, "mean_Å": 2.62}}, "charge_e": 0.38, "volume_Å³": 14.6, "moment_μB": 0.0, "atoms_near": "N 0.46 1.40 -1.32; N -0.19 -2.03 0.27; N -1.87 0.95 0.75; W -2.08 -1.13 0.54; W 1.97 -1.36 0.60; W 2.20 0.38 -1.17; N -2.02 -0.36 -1.53; W -0.64 2.56 0.03; N 1.07 2.21 1.21; W -0.90 0.89 -2.74; N 2.36 -0.34 2.24; N -0.03 -2.30 -2.58; W 3.00 1.38 1.42"}, "moving_most_across_the_top": "the guest", "at_the_end": {"neighbours": {"N": {"count": 4, "shortest_Å": 2.01, "mean_Å": 2.08}, "W": {"count": 7, "shortest_Å": 2.57, "mean_Å": 2.82}}, "charge_e": 0.41, "volume_Å³": 13.1, "moment_μB": 0.0}, "jump_Å": 3.04, "neighbours_left_behind": 9, "other_atoms_that_moved_over_1_Å": ["N 1.1"], "band": [[0.0, 0.0], [0.3, 0.27], [0.4, 0.3], [0.8, 0.49], [1.6], [2.2, 1.37], [2.9, 0.66], [3.0, 0.04], [3.1, 0.21], [3.1, 0.21], [3.0, 0.04]], "other_bands'_tops_eV": ["2.02", "2.42", "2.23 (unfinished)", "2.38 (unfinished)", "2.69 (unfinished)"], "moved_with_spin": false, "rise_in_the_cell's_pressure_from_start_to_top_GPa": 1.82}}, {"cell": 2, "solution_energy_eV": {"r²SCAN": 1.44, "PBEsol": 0.88, "RPBE": 1.67}, "barrier_eV": {"r²SCAN": 0.97, "PBEsol": 1.06, "RPBE": 0.98}, "top_over_the_element_eV": {"r²SCAN": 2.41, "PBEsol": 1.94, "RPBE": 2.65}, "end_over_start_eV": {"r²SCAN": 0.27, "PBEsol": 0.32, "RPBE": 0.13}, "log10_of_the_hop's_rate_per_s": {"100 °C": {"r²SCAN": -0.2, "PBEsol": -1.4, "RPBE": -0.4, "spread": 1.2}, "400 °C": {"r²SCAN": 5.9, "PBEsol": 5.2, "RPBE": 5.8, "spread": 0.7}}, "in_r²SCAN": {"start's_distance_from_the_void_Å": 0.5, "at_the_start": {"neighbours": {"N": {"count": 4, "shortest_Å": 2.12, "mean_Å": 2.26}, "W": {"count": 8, "shortest_Å": 2.64, "mean_Å": 2.89}}, "charge_e": 0.23, "volume_Å³": 14.9, "moment_μB": 0.0}, "host_atoms_displaced_over_1_Å_at_the_start": {}, "rise_in_the_cell's_pressure_on_insertion_GPa": -0.55, "estimated_change_at_a_relaxed_volume_eV": {"solution_energy": 0.0, "barrier": 0.0}, "at_the_top": {"neighbours": {"N": {"count": 3, "shortest_Å": 2.03, "mean_Å": 2.09}, "W": {"count": 8, "shortest_Å": 2.59, "mean_Å": 3.02}}, "charge_e": 0.33, "volume_Å³": 16.3, "moment_μB": 0.0, "atoms_near": "N 0.93 -1.78 -0.23; N 0.80 1.18 -1.48; N -1.39 1.38 0.99; W 1.85 -0.56 -1.72; W -2.26 -0.34 1.39; W 0.20 2.68 0.07; N -1.95 -1.90 0.19; W -0.56 0.41 -2.87; N -2.34 0.48 -2.02; W -0.37 -3.21 0.58; W 3.07 0.78 0.92; W 2.67 -1.81 0.68; N 1.73 2.33 1.59; W -0.19 2.16 2.55; N 2.36 -0.76 2.34; N 0.19 0.37 3.46; N -1.05 -1.86 -2.87"}, "moving_most_across_the_top": "the guest", "at_the_end": {"neighbours": {"N": {"count": 4, "shortest_Å": 2.0, "mean_Å": 2.13}, "W": {"count": 6, "shortest_Å": 2.64, "mean_Å": 2.8}}, "charge_e": 0.5, "volume_Å³": 14.9, "moment_μB": 0.0}, "jump_Å": 2.34, "neighbours_left_behind": 7, "other_atoms_that_moved_over_1_Å": [], "band": [[0.0, 0.0], [0.2, 0.46], [0.4, 0.39], [1.1, 0.44], [1.2, 0.74], [1.6, 0.97], [2.1, 0.51], [2.3, 0.2]], "other_bands'_tops_eV": ["0.97", "0.97", "1.02", "1.03", "1.03", "1.10"], "moved_with_spin": false, "rise_in_the_cell's_pressure_from_start_to_top_GPa": 0.41}}, {"cell": 2, "solution_energy_eV": {"r²SCAN": -0.03, "PBEsol": -0.3, "RPBE": 0.35}, "barrier_eV": {"r²SCAN": 2.49, "PBEsol": 2.13, "RPBE": 1.97}, "top_over_the_element_eV": {"r²SCAN": 2.46, "PBEsol": 1.82, "RPBE": 2.33}, "end_over_start_eV": {"r²SCAN": 1.76, "PBEsol": 1.47, "RPBE": 1.21}, "log10_of_the_hop's_rate_per_s": {"100 °C": {"r²SCAN": -20.8, "PBEsol": -15.9, "RPBE": -13.8, "spread": 7.0}, "400 °C": {"r²SCAN": -5.5, "PBEsol": -2.8, "RPBE": -1.6, "spread": 3.9}}, "in_r²SCAN": {"start's_distance_from_the_void_Å": 0.8, "at_the_start": {"neighbours": {"N": {"count": 3, "shortest_Å": 2.01, "mean_Å": 2.13}, "W": {"count": 8, "shortest_Å": 2.73, "mean_Å": 2.9}}, "charge_e": 0.21, "volume_Å³": 15.0, "moment_μB": 0.0}, "host_atoms_displaced_over_1_Å_at_the_start": {}, "rise_in_the_cell's_pressure_on_insertion_GPa": -0.2, "estimated_change_at_a_relaxed_volume_eV": {"solution_energy": 0.0, "barrier": -0.04}, "at_the_top": {"neighbours": {"N": {"count": 5, "shortest_Å": 1.98, "mean_Å": 2.18}, "W": {"count": 8, "shortest_Å": 2.5, "mean_Å": 3.13}}, "charge_e": 0.8, "volume_Å³": 14.2, "moment_μB": 0.0}, "moving_most_across_the_top": "the guest", "at_the_end": {"neighbours": {"N": {"count": 4, "shortest_Å": 2.02, "mean_Å": 2.06}, "W": {"count": 7, "shortest_Å": 2.66, "mean_Å": 2.98}}, "charge_e": 0.68, "volume_Å³": 14.1, "moment_μB": 0.0}, "jump_Å": 3.28, "neighbours_left_behind": 8, "other_atoms_that_moved_over_1_Å": ["W 1.3", "W 1.2"], "band": [[0.0, 0.0], [0.1, 0.09], [0.3, 1.07], [1.1, 2.31], [1.4, 2.19], [1.5, 1.64], [1.6, 1.19], [2.3, 2.17], [2.9, 2.4], [3.3, 1.99], [3.3, 1.78]], "other_bands'_tops_eV": ["2.67", "2.77 (unfinished)", "3.05 (unfinished)", "3.41 (unfinished)"], "proposed_paths_that_gave_no_band": 1, "moved_with_spin": false, "rise_in_the_cell's_pressure_from_start_to_top_GPa": 1.62}}, {"cell": 3, "doubts": ["Some of these results are doubtful; see the notes after them."], "solution_energy_eV": {"r²SCAN": 0.38, "PBEsol": 0.14, "RPBE": 0.54}, "barrier_eV": {"r²SCAN": 0.85, "PBEsol": 0.8, "RPBE": 0.87}, "top_over_the_element_eV": {"r²SCAN": 1.24, "PBEsol": 0.94, "RPBE": 1.4}, "end_over_start_eV": {"r²SCAN": -0.23, "PBEsol": -0.22, "RPBE": -0.23}, "log10_of_the_hop's_rate_per_s": {"100 °C": {"r²SCAN": 1.4, "PBEsol": 2.1, "RPBE": 1.2, "spread": 0.9}, "400 °C": {"r²SCAN": 6.8, "PBEsol": 7.1, "RPBE": 6.7, "spread": 0.4}}, "host_settled_by_eV": {"r²SCAN": 0.34}, "in_r²SCAN": {"start's_distance_from_the_void_Å": 1.3, "at_the_start": {"neighbours": {"N": {"count": 3, "shortest_Å": 2.05, "mean_Å": 2.09}, "W": {"count": 8, "shortest_Å": 2.68, "mean_Å": 2.91}}, "charge_e": 0.26, "volume_Å³": 14.6, "moment_μB": 0.0}, "host_atoms_displaced_over_1_Å_at_the_start": {"N": 1}, "rise_in_the_cell's_pressure_on_insertion_GPa": 1.26, "estimated_change_at_a_relaxed_volume_eV": {"solution_energy": -0.08, "barrier": 0.06}, "at_the_top": {"neighbours": {"N": {"count": 3, "shortest_Å": 2.08, "mean_Å": 2.15}, "W": {"count": 7, "shortest_Å": 2.65, "mean_Å": 2.82}}, "charge_e": 0.19, "volume_Å³": 14.9, "moment_μB": 0.0}, "moving_most_across_the_top": "N, 2.8 Å from the guest", "at_the_end": {"neighbours": {"N": {"count": 3, "shortest_Å": 2.12, "mean_Å": 2.19}, "W": {"count": 8, "shortest_Å": 2.42, "mean_Å": 2.77}}, "charge_e": -0.05, "volume_Å³": 14.4, "moment_μB": 0.0}, "jump_Å": 3.35, "neighbours_left_behind": 8, "other_atoms_that_moved_over_1_Å": ["W 2.3"], "band": [[0.0, 0.0], [0.3, 0.82], [0.3, 0.53], [0.5, 0.74], [0.9, 0.54], [1.2, 0.33], [1.6, 0.0], [2.0, 0.23], [2.4, 0.51], [3.3, 0.16], [3.4, -0.26]], "other_bands'_tops_eV": ["2.55", "1.37 (to no well)", "2.69 (unfinished)", "2.70 (unfinished)", "3.07 (unfinished)"], "moved_with_spin": false, "rise_in_the_cell's_pressure_from_start_to_top_GPa": -0.89}, "notes_on_the_results": {"doubts": ["The host settled by 0.3 eV around this guest, so its cell is no longer quite the one that other guests met."]}}, {"cell": 3, "barrier_eV": {"PBEsol": 1.24, "RPBE": 1.19}, "end_over_start_eV": {"PBEsol": 0.18}, "log10_of_the_hop's_rate_per_s": {"100 °C": {"r²SCAN": -4.2, "PBEsol": -3.9, "RPBE": -3.1, "spread": 1.1}, "400 °C": {"r²SCAN": 3.7, "PBEsol": 3.8, "RPBE": 4.3, "spread": 0.6}}, "in_r²SCAN": {"start's_distance_from_the_void_Å": 1.8, "at_the_start": {"neighbours": {"N": {"count": 3, "shortest_Å": 1.96, "mean_Å": 2.02}, "W": {"count": 8, "shortest_Å": 2.51, "mean_Å": 2.95}}, "charge_e": 0.16, "volume_Å³": 15.9, "moment_μB": 0.0, "atoms_near": "N -1.15 -1.58 0.19; N 0.71 0.94 -1.60; N 1.81 0.08 1.10; W -2.18 -0.22 1.22; W 2.27 1.33 -0.47; W -1.76 -1.21 -1.72; W 0.74 -0.74 2.63; W -0.16 2.72 -0.91; N 1.11 2.85 0.71; N 0.89 -2.56 1.74; W -0.19 -3.25 0.15; N -1.27 -1.21 2.79; N -0.03 -2.75 -1.88; W -0.32 2.62 2.04; W 1.01 -1.25 -2.99; N -1.87 0.59 -2.95; W -2.50 2.49 0.56"}, "host_atoms_displaced_over_1_Å_at_the_start": {}, "rise_in_the_cell's_pressure_on_insertion_GPa": 1.89, "estimated_change_at_a_relaxed_volume_eV": {"solution_energy": -0.05, "barrier": -0.03}, "at_the_top": {"neighbours": {"N": {"count": 4, "shortest_Å": 1.98, "mean_Å": 2.21}, "W": {"count": 8, "shortest_Å": 2.5, "mean_Å": 2.96}}, "charge_e": 0.34, "volume_Å³": 14.3, "moment_μB": 0.0}, "moving_most_across_the_top": "the guest", "at_the_end": {"neighbours": {"N": {"count": 4, "shortest_Å": 2.08, "mean_Å": 2.23}, "W": {"count": 9, "shortest_Å": 2.36, "mean_Å": 3.04}}, "charge_e": 0.26, "volume_Å³": 15.2, "moment_μB": 0.0}, "jump_Å": 2.34, "neighbours_left_behind": 5, "other_atoms_that_moved_over_1_Å": ["N 1.5", "W 1.4"], "band": [[0.0, 0.0], [0.1, 0.05], [0.6, 0.51], [1.2, 1.17], [1.6, 0.73], [1.8, 0.82], [1.6, 0.73], [1.7, 0.86], [2.1, 0.92], [2.2, 0.31], [2.3, 0.04]], "other_bands'_tops_eV": ["1.17", "1.19", "1.62", "1.75 (unfinished)", "1.84 (unfinished)"], "moved_with_spin": false, "rise_in_the_cell's_pressure_from_start_to_top_GPa": 0.46}}], "run_times": ["a search for paths on the learned potential PET-MAD-S 1.6 (113 atoms): 3,983 s on 16 vCPUs (AMD EPYC).", "r²SCAN relaxations and elastic bands in our DFT code, for a guest in a void, 16 runs (113 atoms): 43 to 192 s each on one H200.", "searches for saddles and their ends with a learned potential, and not DFT, 9 runs (113 atoms): 55 to 203 s each on one shared H100.", "searches for lower electronic states, and single points in r²SCAN, PBEsol and RPBE, in our DFT code, 6 runs (112 to 113 atoms): 30 to 100 s each on one H200.", "a search for paths on the learned potential PET-MAD-S 1.6, 3 runs (113 atoms): 1,996 to 2,586 s each on 4 vCPUs (AMD EPYC).", "r²SCAN relaxations and elastic bands in our DFT code, for a guest in a void, 3 runs (113 atoms): 69 to 93 s each on one H100.", "searches for lower electronic states, and single points in r²SCAN, PBEsol and RPBE, in our DFT code, 4 runs (112 to 113 atoms): 30 to 103 s each on one H100.", "r²SCAN relaxation of an element's crystal in our DFT code (2 atoms): 12 s on 8 vCPUs (AMD EPYC).", "PBEsol relaxation of an element's crystal in our DFT code (2 atoms): 9 s on 8 vCPUs (AMD EPYC).", "RPBE relaxation of an element's crystal in our DFT code (2 atoms): 8 s on 8 vCPUs (AMD EPYC)."]}